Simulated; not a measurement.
{"formula": "SrNiGe2", "space_group": "R-3m", "property": "electric field gradients and quadrupole couplings", "method": {"name": "r²SCAN", "program": "our DFT code", "known_error": "In our tests on 74 crystals, 83 quadrupole couplings of various elements lay typically 10% from the measured ones, and within 25% four times in five, though small ones can be far off."}, "notes": ["The gradients are for atoms at rest. Vzz is the tensor's principal value of largest size. A coupling is the size of eQVzz/h, for the isotope's tabulated quadrupole moment Q (Stone, IAEA, INDC(NDS)-0833, 2021).", "The gradient at Ni is less sure than the known error says. In our repeats of gradients over 0.3 × 10²¹ V/m² that passed our other checks, our DFT code's and VASP's sizes differed by over a quarter at 17 of 48 sites of Ni and 12 of 44 of Ir, against 4% of all others."], "caution": "Some of these results are doubtful; see the notes after them.", "values": {"sites": {"Sr": {"Vzz_1e21_V_per_m2": 0.71, "asymmetry": 0.0, "isotope": "87Sr", "quadrupole_coupling_size_MHz": 5.22, "highest_NQR_line_MHz": 0.87}, "Ni": {"Vzz_1e21_V_per_m2": -1.13, "asymmetry": 0.0, "isotope": "61Ni", "quadrupole_coupling_size_MHz": 4.43, "highest_NQR_line_MHz": 2.21}, "Ge": {"Vzz_1e21_V_per_m2": 0.61, "asymmetry": 0.0, "Vzz_axis": "along c", "isotope": "73Ge", "quadrupole_coupling_size_MHz": 2.88, "highest_NQR_line_MHz": 0.48}}}, "structure": {"cell": {"a": 4.032, "c": 17.232}, "sites": [["Sr", "3a", 0, 0, 0], ["Ni", "3b", 0, 0, 0.5], ["Ge", "6c", 0, 0, 0.2097]], "relaxed_in": "r²SCAN", "starting_structure": "a calculated one from the Alexandria database"}, "ground_state": {"method": "r²SCAN", "program": "our DFT code", "energy_above_hull_meV_per_atom": 16, "magnetic_order": "none"}, "notes_on_the_results": {"notes": ["At Ge, a coarser mesh of k-points changes the gradient by 7%.", "By Löwdin's projections, Ge's p orbital along the axis of Vzz holds 0.98 electrons, and the two across it 0.96 each on average. These counts move charge from anions to cations, so they compare only between sites with like neighbours, and to about 0.03 electron. In our tests an imbalance of under 0.2 electron followed the gradient poorly.", "At Sr and Ni, a coarser mesh of k-points may change the gradient by up to a quarter, or by 0.04 × 10²¹ V/m² where it is small.", "The remaining notes are on the crystal's structure and ground state.", "The crystal lies 16 meV per atom above another structure of this formula, one from the Materials Project in space group Cmcm."]}, "run_times": {"this_property": ["Our DFT code, r²SCAN single point with electric field gradients (4 atoms, 12,544 k-points): 21 s on 16 vCPUs (AMD EPYC).", "Our DFT code, r²SCAN single point with electric field gradients (4 atoms, 5,324 k-points): 31 s on 4 vCPUs (AMD EPYC).", "Our DFT code, r²SCAN single point (4 atoms, 2,916 k-points): 25 s on 4 vCPUs (AMD EPYC).", "Together these used 9.3 vCPU-minutes."]}}